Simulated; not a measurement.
{"formula": "Mg2Rh2Zn", "space_group": "P4/mbm", "property": "electric field gradients and quadrupole couplings", "method": {"name": "r²SCAN", "program": "dft", "known_error": "In our tests on 74 crystals, 83 quadrupole couplings of various elements lay typically 10% from the measured ones, and within 25% four times in five, though small ones can be far off."}, "notes": ["The gradients are for atoms at rest. Vzz is the tensor's principal value of largest size. A coupling is the size of eQVzz/h, for the isotope's tabulated quadrupole moment Q (Stone, IAEA, INDC(NDS)-0833, 2021)."], "caution": "Some of these results are doubtful; see the notes after them.", "structure": {"cell": {"a": 6.486, "c": 3.812}, "sites": [["Mg", "4g", 0.1623, 0.6623, 0], ["Rh", "4h", 0.3577, 0.8577, 0.5], ["Zn", "2b", 0, 0, 0.5]], "relaxed_in": "r²SCAN", "starting_structure": "a calculated one from the Open Quantum Materials Database"}, "values": {"sites": {"Mg": {"Vzz_1e21_V_per_m2": 1.79, "asymmetry": 0.72, "isotope": "25Mg", "quadrupole_coupling_size_MHz": 8.61, "highest_NQR_line_MHz": 2.39}, "Rh": {"Vzz_1e21_V_per_m2": 6.85, "asymmetry": 0.44}, "Zn": {"Vzz_1e21_V_per_m2": 11.4, "asymmetry": 0.0, "Vzz_axis": "along c", "isotope": "67Zn", "quadrupole_coupling_size_MHz": 33.7, "highest_NQR_line_MHz": 10.1}}}, "ground_state": {"method": "r²SCAN", "program": "dft", "energy_above_hull_meV_per_atom": 27, "magnetic_order": "none"}, "notes_on_the_results": {"notes": ["At Mg and Rh, a coarser mesh of k-points may change the gradient by up to a quarter, or by 0.04 × 10²¹ V/m² where it is small."]}, "run_times": {"this_property": ["r²SCAN single point with electric field gradients (10 atoms, 2,430 k-points): 16 s on 16 vCPUs (AMD EPYC).", "r²SCAN single point with electric field gradients (10 atoms, 1,152 k-points): 26 s on 4 vCPUs (AMD EPYC).", "Together these used 6.0 vCPU-minutes."]}}